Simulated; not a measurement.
{"formula": "LaFeN3", "space_group": "C2/m", "property": "relaxed structure and formation energy", "method": {"name": "r²SCAN", "program": "dft", "known_error": "On compounds other than oxides and halides in our tests, it missed measured formation enthalpies by 0.06 eV per atom and volumes by 1.6% on average. Its competing phases and elements may have used any of our builds. Put on one zero, their energies agreed within 0.13 meV per atom in nine of ten, but about one magnetic run in fifty ended in another state."}, "notes": ["A learned potential took the relaxation's first steps, and DFT finished it. No distortion of lower symmetry was looked for, except any that an order of spins or orbitals brings, so the crystal may be unstable against one.", "The hull is built from a list of measured and predicted phases of these elements, in the same method. Most of those were relaxed by a learned potential and then loosely by DFT, which in a few left the potential's cell as it was.", "In our tests the cohesive energies of 22 transition metals missed by 0.4 eV per atom on average, and a compound carries its elements' errors in proportion.", "A label such as N1 counts that element's sites, in the structure's order.", "Its gap is called direct or indirect in the zone of the magnetic cell, which is twice as large as the crystal's primitive cell and folds its bands.", "r²SCAN can choose the wrong magnetic order, or give one to a crystal that really has none."], "caution": "Some of these results are doubtful; see the notes after them.", "values": {"formation_energy_eV_per_atom": -0.613, "energy_above_hull_meV_per_atom": 203, "cohesive_energy_eV_per_atom": 5.21, "band_gap_eV": 0.98, "gap_is_direct": false, "least_direct_gap_eV": 1.06, "density_g_per_cm3": 4.93, "volume_Å3_per_atom": 15.96, "magnetic_order": "antiferromagnetic", "kind_of_order_is_decided_in_this_method": true, "net_moment_μB_per_formula_unit": 0.0, "dimensions_of_bonding": 3, "is_polar": false, "nearest_neighbours_Å": {"N–N": 1.19, "Fe–N": 1.71, "La–N": 2.51}, "neighbours": {"La": "6 N at 2.51 to 2.94 Å, 3 Fe (1 at 3.05 and 2 at 3.19 Å) and 4 La (2 at 3.82 and 2 at 4.01 Å) [distorted LaN₆ trigonal prism; 1 more N at 3.42 Å]", "Fe": "3 N (1 at 1.71, 1 at 1.86 and 1 at 1.89 Å), 1 Fe at 2.30 Å and 3 La (1 at 3.05 and 2 at 3.19 Å) [FeN₃ trigonal plane]", "N1": "1 N at 1.19 Å and 2 La at 2.67 Å", "N2": "2 Fe at 1.86 and 1.89 Å (76° apart) and 3 La (1 at 2.51 and 2 at 2.52 Å)", "N3": "1 N at 1.19 Å, 1 Fe at 1.71 Å (N–N–Fe 179°) and 1 La at 2.94 Å"}, "lowest_mixture_of_other_formulas": [{"formula": "LaFeN2", "space_group": "P3_121", "share_of_atoms": 0.8, "formation_energy_eV_per_atom": -1.015, "structure_is_from": "Alexandria"}, {"formula": "N2", "space_group": "Pa-3", "share_of_atoms": 0.2, "formation_energy_eV_per_atom": -0.016, "structure_is_from": "the Materials Project"}], "energy_above_that_mixture_meV_per_atom": 203}, "structure": {"cell": {"a": 10.929, "b": 4.007, "c": 7.457, "beta": 102.24}, "sites": [["La", "4i", 0.1747, 0, 0.2867], ["Fe", "4i", 0.4592, 0, 0.3449], ["N", "4i", 0.3491, 0, 0.9558], ["N", "4i", 0.3709, 0, 0.5324], ["N", "4i", 0.3938, 0, 0.116]], "relaxed_in": "r²SCAN", "before_relaxation": {"source": "a calculated one from the Alexandria database", "space_group": "C2/m", "cell": {"a": 10.65, "b": 4.06, "c": 7.491, "beta": 103.4}, "sites": [["La", "4i", 0.1648, 0, 0.2847], ["Fe", "4i", 0.4595, 0, 0.3454], ["N", "4i", 0.3506, 0, 0.9534], ["N", "4i", 0.3711, 0, 0.525], ["N", "4i", 0.3943, 0, 0.1159]]}}, "notes_on_the_results": {"notes": ["Through its 6 N, La shares edges with 4 La and 1 Fe, and corners with 5 Fe. Through its 3 N, Fe shares edges with 1 La and 1 Fe, and corners with 5 La.", "The formation energy is relative to double hcp La, ferromagnetic bcc Fe and N₂ molecules.", "Another structure of this formula, one built by analogy with a form of LaMnN₃, in space group C2/m too but with its atoms arranged differently, lies 38 meV per atom below the crystal. That structure has a formation energy of −0.650 eV per atom and 13.9 Å³ per atom, and is listed with 10 atoms in its primitive cell. On its own mesh of k-points, that structure's gap is zero in r²SCAN (a full calculation may find another magnetic order, and a gap that differs by about 1 eV).", "Without a U, the gap in r²SCAN of a compound with moments on an open d shell can be several times too narrow."]}, "run_times": {"relaxation_and_ground_state": ["The learned potential PET-OMat, first guess at the structure, which DFT may not use (10 atoms): 11 s on 4 vCPUs (AMD EPYC).", "r²SCAN single point, 12 runs: from 8 s (10 atoms, 72 k-points, light settings) to 16 s (10 atoms, 60 k-points, spin-polarised) on 4 vCPUs (AMD EPYC), summing to 2.7 min.", "r²SCAN single point, 24 runs (spin-polarised): from 6 s (20 atoms, 48 k-points, light settings) to 38 s (20 atoms, 140 k-points) on 16 vCPUs, summing to 4.8 min.", "r²SCAN relaxation, 7 runs: from 5 s (10 atoms, 120 k-points, 7 steps) to 58 s (20 atoms, 60 k-points, spin-polarised, 12 steps) on 16 vCPUs (AMD EPYC), summing to 2.5 min.", "r²SCAN single point with band energies, 3 runs (20 atoms, 140 k-points, spin-polarised): from 21 s (bands at 45 k-points) to 46 s (bands at 145 k-points) on 16 vCPUs (AMD EPYC), summing to 1.7 min.", "Together these used 2.6 vCPU-hours."]}}